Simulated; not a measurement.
{"series": "Reductive elimination of H–SiMe3 from MH2(SiMe3), in the gas", "what_changes": "the central atom, M", "about": "These values are gathered from the members' own records, and the series may have further members that aren't given here. A pair of members is compared in the methods that have both. The methods disagree on it if two put it in opposite orders, each by more than any stated margin, and it's otherwise too close to tell if one is within that margin. Signs are counted likewise. A percentage is null where the mean size is within the margin. Agreement between methods doesn't show that they're right.", "quantities": [{"quantity": "the reaction's enthalpy at 298 K, in kJ/mol", "methods_and_checks": ["Single points, in Gaussian bases, on PBE0-D3(BJ) structures, with shared vibrational and spin–orbit terms. CCSD(T) is in a triple-zeta basis, with MP2's correction to quadruple zeta. A member may never have been made. The check that follows covers only the members that are marked as within it. On 16 measured enthalpies of reductive elimination (of H2, CH4, SiH4 or a halogen, mostly from groups 13 and 14), ωB97M-V is off by a mean of 11 kJ/mol (3.7%), and passes the marks that were set beforehand."], "members": [{"member": "BH2(SiMe3)", "note": "The DFT code warned of BH in r²SCAN-D4 (unstable start), so that method's value is less sure.", "ωB97M-V": 312.6, "PBE0-D3(BJ)": 340.4, "r²SCAN-D4": 336.5, "ωB97M(2)": 315.9, "CCSD(T)": 297.5}, {"member": "AlH2(SiMe3)", "ωB97M-V": 84.7, "PBE0-D3(BJ)": 109.4, "r²SCAN-D4": 116.0, "ωB97M(2)": 87.0, "CCSD(T)": 91.1}, {"member": "GaH2(SiMe3)", "ωB97M-V": 53.8, "PBE0-D3(BJ)": 71.3, "r²SCAN-D4": 76.9, "ωB97M(2)": 59.7, "CCSD(T)": 54.9}, {"member": "InH2(SiMe3)", "ωB97M-V": 13.6, "PBE0-D3(BJ)": 20.9, "r²SCAN-D4": 20.2, "ωB97M(2)": 9.9, "CCSD(T)": 0.5}, {"member": "PH2(SiMe3)", "ωB97M-V": 249.3, "PBE0-D3(BJ)": 249.4, "r²SCAN-D4": 240.9, "ωB97M(2)": 243.0, "CCSD(T)": 235.3}, {"member": "AsH2(SiMe3)", "ωB97M-V": 180.2, "PBE0-D3(BJ)": 193.5, "r²SCAN-D4": 187.3, "ωB97M(2)": 188.2, "CCSD(T)": 181.9}, {"member": "SbH2(SiMe3)", "ωB97M-V": 118.4, "PBE0-D3(BJ)": 131.8, "r²SCAN-D4": 120.4, "ωB97M(2)": 124.1, "CCSD(T)": 118.5}, {"member": "BiH2(SiMe3)", "note": "BiH has a degenerate ground state, whose spin–orbit lowering (about 30 kJ/mol to first order) is treated only roughly, and may be missed in part or wholly. Every method shares that error.", "ωB97M-V": 37.8, "PBE0-D3(BJ)": 52.0, "r²SCAN-D4": 38.3, "ωB97M(2)": 41.2, "CCSD(T)": 38.7}], "agreement": {"margin": 4.0, "all methods": {"on_each_member's_sign": {"agree": 7, "disagree": 0, "too_close_to_tell": 1}, "on_each_pair's_order": {"agree": 28, "disagree": 0}}, "PBE0-D3(BJ) against ωB97M-V": {"on_each_member's_sign": {"agree": 8, "disagree": 0}, "on_each_pair's_order": {"agree": 28, "disagree": 0}, "mean_difference": 14.8, "mean_absolute_difference_as_percent_of_the_mean_size": 11.3, "mean_absolute_difference_in_changes_between_members_as_percent_of_their_mean_size": 8.3}, "r²SCAN-D4 against ωB97M-V": {"on_each_member's_sign": {"agree": 8, "disagree": 0}, "on_each_pair's_order": {"agree": 28, "disagree": 0}, "mean_difference": 10.8, "mean_absolute_difference_as_percent_of_the_mean_size": 9.8, "mean_absolute_difference_in_changes_between_members_as_percent_of_their_mean_size": 12.9}, "ωB97M(2) against ωB97M-V": {"on_each_member's_sign": {"agree": 8, "disagree": 0}, "on_each_pair's_order": {"agree": 28, "disagree": 0}, "mean_difference": 2.32, "mean_absolute_difference_as_percent_of_the_mean_size": 3.7, "mean_absolute_difference_in_changes_between_members_as_percent_of_their_mean_size": 4.4}, "CCSD(T) against ωB97M-V": {"on_each_member's_sign": {"agree": 7, "disagree": 0, "too_close_to_tell": 1}, "on_each_pair's_order": {"agree": 28, "disagree": 0}, "mean_difference": -4.0, "mean_absolute_difference_as_percent_of_the_mean_size": 5.0, "mean_absolute_difference_in_changes_between_members_as_percent_of_their_mean_size": 7.6}}}, {"quantity": "the saddle point's enthalpy over the separate reactants at 298 K, in kJ/mol", "methods_and_checks": ["Single points, in Gaussian bases, on PBE0-D3(BJ) structures, with shared vibrational and spin–orbit terms. CCSD(T) is in a triple-zeta basis, with MP2's correction to quadruple zeta. A member may never have been made. The check that follows covers only the members that are marked as within it. A check on 9 measured activation energies (of β-hydride elimination from alkyls of B, Al and Ga, and of the decay of SiH4, Si2H6 and GeH4) missed its marks, as only 5 gave a saddle in PBE0. With ωB97M-V added for such saddles, 9 of the same cases give one, and ωB97M-V is off by a mean of 10 kJ/mol (6.3%), and most on Si2H6, whose saddle lies under its products. Its changes between like molecules are 83% off, and too few are clear for a verdict."], "members": [{"member": "AlH2(SiMe3)", "ωB97M-V": 155.2, "PBE0-D3(BJ)": 150.7, "r²SCAN-D4": 147.3, "ωB97M(2)": 161.7, "CCSD(T)": 159.1}, {"member": "GaH2(SiMe3)", "ωB97M-V": 135.6, "PBE0-D3(BJ)": 131.4, "r²SCAN-D4": 126.3, "ωB97M(2)": 140.8, "CCSD(T)": 133.4}, {"member": "InH2(SiMe3)", "ωB97M-V": 126.7, "PBE0-D3(BJ)": 118.9, "r²SCAN-D4": 112.6, "ωB97M(2)": 127.2, "CCSD(T)": 118.7}], "agreement": {"margin": 4.0, "all methods": {"on_each_member's_sign": {"agree": 3, "disagree": 0}, "on_each_pair's_order": {"agree": 3, "disagree": 0}}, "PBE0-D3(BJ) against ωB97M-V": {"on_each_member's_sign": {"agree": 3, "disagree": 0}, "on_each_pair's_order": {"agree": 3, "disagree": 0}, "mean_difference": -5.5, "mean_absolute_difference_as_percent_of_the_mean_size": 4.0, "mean_absolute_difference_in_changes_between_members_as_percent_of_their_mean_size": 12.6}, "r²SCAN-D4 against ωB97M-V": {"on_each_member's_sign": {"agree": 3, "disagree": 0}, "on_each_pair's_order": {"agree": 3, "disagree": 0}, "mean_difference": -10.4, "mean_absolute_difference_as_percent_of_the_mean_size": 7.5, "mean_absolute_difference_in_changes_between_members_as_percent_of_their_mean_size": 21.8}, "ωB97M(2) against ωB97M-V": {"on_each_member's_sign": {"agree": 3, "disagree": 0}, "on_each_pair's_order": {"agree": 3, "disagree": 0}, "mean_difference": 4.07, "mean_absolute_difference_as_percent_of_the_mean_size": 2.9, "mean_absolute_difference_in_changes_between_members_as_percent_of_their_mean_size": 21.1}, "CCSD(T) against ωB97M-V": {"on_each_member's_sign": {"agree": 3, "disagree": 0}, "on_each_pair's_order": {"agree": 3, "disagree": 0}, "mean_difference": -2.1, "mean_absolute_difference_as_percent_of_the_mean_size": 3.4, "mean_absolute_difference_in_changes_between_members_as_percent_of_their_mean_size": 41.8}}}]}